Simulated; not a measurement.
{"formula": "SrCa2O3", "space_group": "P-3m1", "property": "point defect", "of": {"defect": "La on Sr's site"}, "method": {"name": "HSE06 supercell at one k-point, with the atoms held where r²SCAN left them after a search in PBEsol, and corrected for its size", "program": "VASP 6.6.1, with our DFT code for the band gap and the permittivities, and pydefect 0.10.1 for the correction"}, "notes": ["Charges from +1 to −1 were calculated, in a supercell of 54 atoms whose images lie 10.4 Å apart. There, at one mean-value k-point, away from Γ, VASP relaxed nine defect structures with PBEsol, and then, with r²SCAN, the best at each charge that the defect held. A relaxation stops, often at its first step in the second functional, once it is predicted to gain under 4 meV more in the first or 8 meV in the second, and that gain is counted. One that runs out of steps may have up to 50 meV left. The size correction (after Kumagai and Oba) uses a static permittivity of 15.2 to 15.3 by axis.", "Only the nearest neighbours are listed, so longer bonds may be left out.", "The remaining notes are on the crystal's structure and ground state.", "The gap in r²SCAN is typically 20 to 30% too narrow, by our tests."], "caution": "Some of these results are doubtful; see the notes after them.", "values": {"host_band_gap_eV": 5.0, "stable_charges": [1, 0], "transition_levels": [{"charges": "+1/0", "above_valence_band_eV": null, "below_conduction_band_eV": null}]}, "structure": {"cell": {"a": 3.474, "c": 8.536}, "sites": [["Sr", "1a", 0, 0, 0], ["Ca", "2d", "1/3", "2/3", 0.3401], ["O", "1b", 0, 0, 0.5], ["O", "2d", "1/3", "2/3", 0.8198]], "relaxed_in": "r²SCAN", "starting_structure": "a calculated one from the Open Quantum Materials Database"}, "ground_state": {"method": "r²SCAN", "program": "our DFT code", "energy_above_hull_meV_per_atom": 25, "magnetic_order": "none"}, "notes_on_the_results": {"notes": ["VASP then ran HSE06 on two of the defect's structures and on the perfect cell, with the atoms held. Those are the states that were stable in r²SCAN or might become so, with any other spin that lay lowest in PBEsol but that neither of the two could hold, and the hybrid hasn't tested any other charge. The valence-band top is the perfect cell's highest level, moved by r²SCAN's step from its k-point to the true top, and the gap of 5.0 eV is HSE06's by our DFT code.", "A carrier is widely spread in the hybrid. In so small a cell its exchange with itself and the size correction then make its level too deep, so that isn't settled.", "As the Fermi level rises through the gap, the defect's charge goes from +1 to 0. (+1/0) isn't settled, and came out 4.83 eV above the valence-band top and 0.18 eV below the conduction-band bottom. No negative state was found to be stable in the gap.", "Counting from the valence-band top, the study from r²SCAN's energies, in the same gap, has (+1/0) shallow, about 0.032 eV from the conduction-band bottom by a hydrogen-like model.", "At a charge of +1, it has 6 O at 2.44 Å, where Sr had 6 O at 2.53 Å. At a charge of 0, with one unpaired electron, it has 6 O at 2.43 to 2.48 Å, where Sr had 6 O at 2.53 Å.", "At a charge of 0 a carrier has a wide orbital, which in so small a cell gains up to 0.16 eV too much by exchange with itself, so it may be bound that much less.", "Where La has a partly filled d or f shell, its levels are less sure, since its structures and spins come from semilocal functionals, and a hybrid too can misplace such a shell. At a charge of −1 the extra electrons spread widely from each of the search's usual starting structures that settled in PBEsol, whose conduction band lies too low. So three distorted starting structures were relaxed again at a k-point where that band lies 0.56 eV higher. None gave a settled structure with those electrons localised in the gap. A DX centre isn't ruled out.", "HSE06 often makes so wide a gap too narrow, by a few tenths of an eV or, in the widest, by over 2 eV, so levels may lie further from one edge or both than is given, and one just inside the true gap may be missed."], "on_the_method": {"known_error": "Twenty donors' levels were 0.13 eV from measured ones on average, but the eight deeper than 0.1 eV were 0.3 off and the worst 1.2."}}, "run_times": {"this_property": ["Our DFT code, r²SCAN single point (6 atoms, 144 k-points): 4 s on 4 vCPUs (AMD EPYC).", "Our DFT code, HSE06 single point with band energies (6 atoms, 81 k-points, bands at 1 k-point): 15 s on 16 vCPUs (AMD EPYC).", "Our DFT code, r²SCAN single point with band energies (6 atoms, 243 k-points, bands at 4 k-points): 5 s on 4 vCPUs (AMD EPYC).", "Our DFT code, r²SCAN DFPT Γ-point phonons, permittivity and Born charges with their ground state (6 atoms, 144 k-points, further k-points of its own for the field's response): 31 s on 4 vCPUs (AMD EPYC).", "pydefect, finite-size charge corrections, 9 runs: 2 s each on 4 vCPUs (AMD EPYC), summing to 18 s.", "Its runs, timed or not, include those on the perfect crystal, and the semilocal search for the defect's structures."]}}